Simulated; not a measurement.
{"formula": "TlLa2FeO6", "space_group": "P2_1/c", "property": "relaxed structure and formation energy", "method": {"name": "r²SCAN+U (U = 2.5 eV on Fe)", "program": "dft", "known_error": "On oxides and halides with a U in our tests, it missed measured formation enthalpies by 0.03 eV per atom and volumes by 1% on average. Its competing phases and elements may have used any of our builds. Put on one zero, their energies agreed within 0.13 meV per atom in nine of ten, but about one magnetic run in fifty ended in another state."}, "notes": ["The values with spin–orbit coupling rest on a further run, with no atom moved and the spins started along c. All the others leave it out.", "The hull is built from a list of measured and predicted phases of these elements, in the same method. Most of those were relaxed by a learned potential and then loosely by DFT, which in a few left the potential's cell as it was.", "The energies of the metals with a U, and of O₂, F₂ and Cl₂, each have a shift that is fitted to measured formation enthalpies.", "A label such as O1 counts that element's sites, in the structure's order.", "Our list of phases has no other structure of this formula, so none was compared.", "Its gap is called direct or indirect in the zone of the magnetic cell, which is twice as large as the crystal's primitive cell and folds its bands.", "In our tests on oxides, the gap in r²SCAN with a U missed measured ones by 0.5 eV on average, and was about as often too wide as too narrow.", "r²SCAN+U can choose the wrong magnetic order, or give one to a crystal that really has none."], "structure": {"cell": {"a": 5.682, "b": 5.918, "c": 9.973, "beta": 124.97}, "sites": [["La", "4e", 0.2661, 0.0558, 0.7508], ["Fe", "2a", 0, 0, 0], ["Tl", "2d", 0.5, 0, 0.5], ["O", "4e", 0.1253, 0.0426, 0.2346], ["O", "4e", 0.2442, 0.7127, 0.0616], ["O", "4e", 0.3424, 0.185, 0.0538]], "relaxed_in": "r²SCAN+U (U = 2.5 eV on Fe)", "before_relaxation": {"source": "a guess, made by putting other elements into a known structure and scaling its cell", "space_group": "P2_1/c", "cell": {"a": 5.801, "b": 5.816, "c": 10.048, "beta": 125.19}, "sites": [["La", "4e", 0.2582, 0.0303, 0.7503], ["Fe", "2a", 0, 0, 0], ["Tl", "2d", 0.5, 0, 0.5], ["O", "4e", 0.171, 0.0163, 0.2514], ["O", "4e", 0.2633, 0.7162, 0.0433], ["O", "4e", 0.3264, 0.2186, 0.0431]]}}, "values": {"formation_energy_eV_per_atom": -2.552, "energy_above_hull_meV_per_atom": 50, "band_gap_eV": 1.82, "gap_is_direct": true, "least_direct_gap_eV": 1.82, "density_g_per_cm3": 7.66, "volume_Å3_per_atom": 13.74, "magnetic_order": "antiferromagnetic", "kind_of_order_is_decided_in_this_method": true, "net_moment_μB_per_formula_unit": 0.0, "formation_energy_with_spin_orbit_eV_per_atom": -2.544, "band_gap_with_spin_orbit_eV": 1.81, "dimensions_of_bonding": 3, "is_polar": false, "nearest_neighbours_Å": {"Fe–O": 2.02, "Tl–O": 2.26, "La–O": 2.38}, "neighbours": {"La": "8 O at 2.38 to 2.94 Å [1 more O at 3.43 Å]", "Fe": "6 O (2 at 2.02, 2 at 2.03 and 2 at 2.05 Å) [FeO₆ octahedron]", "Tl": "6 O (4 at 2.26 and 2 at 2.27 Å) [TlO₆ octahedron, angles 87 to 93°]", "O1": "1 Fe at 2.03 Å, 1 Tl at 2.27 Å and 2 La at 2.38 and 2.48 Å", "O2": "1 Fe at 2.05 Å, 1 Tl at 2.26 Å and 3 La (1 at 2.42, 1 at 2.67 and 1 at 2.94 Å)", "O3": "1 Fe at 2.02 Å, 1 Tl at 2.26 Å and 3 La (1 at 2.41, 1 at 2.72 and 1 at 2.90 Å)"}, "shortest_distances_of_other_pairs_Å": {"La–Tl": 3.33, "La–Fe": 3.33, "La–La": 3.98}, "lowest_mixture_of_other_formulas": [{"formula": "LaFeO3", "space_group": "Pnma", "share_of_atoms": 0.5, "formation_energy_eV_per_atom": -2.848, "structure_is_from": "the Materials Project"}, {"formula": "TlLaO3", "space_group": "P6_3/mmc", "share_of_atoms": 0.5, "formation_energy_eV_per_atom": -2.358, "structure_is_from": "our own calculations"}], "energy_above_that_mixture_meV_per_atom": 50}, "notes_on_the_results": {"notes": ["DFT reaches this structure both by itself and after a learned potential has taken the relaxation's first steps. No distortion of lower symmetry was looked for, except any that an order of spins or orbitals brings, so the crystal may be unstable against one.", "Through its 8 O, La shares faces with 1 Fe and 1 Tl, edges with 4 La, 2 Fe and 2 Tl, and corners with 6 La, 1 Fe and 1 Tl. Through its 6 O, Fe shares faces with 2 La, edges with 4 La, and corners with 2 La and 6 Tl. Through its 6 O, Tl shares faces with 2 La, edges with 4 La, and corners with 2 La and 6 Fe.", "The formation energy is relative to hcp Tl, double hcp La, Fe's fitted energy and O₂'s fitted energy.", "Occupations of the d shells' natural orbitals, out of 1 for each spin, with U = 2.5 eV on Fe: Fe, majority 1.00 × 3, 0.99, 0.98 and minority 0.27, 0.26, 0.10, 0.09 × 2."]}, "run_times": {"relaxation_and_ground_state": ["The learned potential PET-OMat, first guess at the structure, which DFT may not use (20 atoms): 14 s on 4 vCPUs (AMD EPYC).", "r²SCAN+U single point, 7 runs (20 atoms): from 21 s (36 k-points, light settings) to 49 s (36 k-points, spin-polarised) on 4 vCPUs (Intel Xeon), summing to 3.7 min.", "r²SCAN+U single point, 9 runs (spin-polarised): from 7 s (40 atoms, 18 k-points, light settings) to 83 s (40 atoms, 90 k-points) on 16 vCPUs, summing to 3.4 min.", "r²SCAN+U relaxation, 4 runs (spin-polarised): from 17 s (20 atoms, 24 k-points, 6 steps) to 2.8 min (20 atoms, 150 k-points, 12 steps) on 16 vCPUs (Intel Xeon), summing to 4.2 min.", "r²SCAN+U search for the lowest filling of the orbitals (20 atoms, 12 k-points, spin-polarised, light settings): 73 s on 4 vCPUs (Intel Xeon).", "r²SCAN+U single point with band energies, 3 runs (40 atoms, spin-polarised): from 11 s (16 k-points, bands at 10 k-points) to 87 s (90 k-points, bands at 79 k-points) on 16 vCPUs, summing to 3.0 min.", "r²SCAN+U+SOC single point with band energies (40 atoms, 16 k-points, bands at 10 k-points): 3.5 min on 16 vCPUs (Intel Xeon).", "Together these used 4.1 vCPU-hours."]}}